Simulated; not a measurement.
{"reaction": "InBr3(PMe3) → InBr3 + PMe3", "what": "Loss of PMe3 from tribromo(trimethylphosphine)indium as a neutral molecule, in the gas", "ligands": {"PMe3": "trimethylphosphine"}, "about": "Each species is calculated as one uncharged molecule in vacuum, in its lowest form found, whatever its form in a real solid, liquid or vapour. Molecules are chosen to fill series, and some have never been made.", "series": ["Loss of PMe3 from MBr3(PMe3) as a neutral molecule, in the gas", "Loss of L from InBr3L as a neutral molecule, in the gas", "Loss of PMe3 from In(PMe3)Z3 as a neutral molecule, in the gas"], "method": {"program": "The DFT code, in Gaussian basis sets, with all electrons and scalar relativity (X2C).", "structures": "Shapes, conformers and spins were searched with the learned potential OrbMol-v2. The lowest few of each spin were then relaxed in PBE0-D3(BJ), which also gave the harmonic vibrations. That used x2c-TZVPPall on C and H, and the energies' basis on other atoms.", "energies": "Single points on those structures, each with a search for lower electronic states, in x2c-TZVPPall (quadruple zeta from K on) with added diffuse functions, and with no counterpoise correction. Open shells are unrestricted, and so is a singlet where that lowers it. Each species has the spin that is lowest in ωB97M-V, which is the main method. ωB97M(2) is a double hybrid.", "CCSD(T)": "On restricted Hartree–Fock orbitals, in x2c-TZVPPall, plus MP2's change on going to x2c-QZVPPall with added diffuse functions. Hf to Hg instead have cc-pwCVTZ-PP and cc-pwCVQZ-PP, with core potentials. The valence is correlated, with any shells just under it, and the rest is frozen. It isn't extrapolated to a complete basis.", "thermal_terms": "An ideal gas at 1 bar, of rigid rotors with PBE0-D3(BJ)'s unscaled harmonic vibrations. The entropy of modes under about 100 cm⁻¹ is damped by Grimme's formula. Only one conformer counts, so entropies and free energies of floppy molecules are rough. All the methods share these terms, and the spin–orbit shift.", "charges_and_bond_orders": "Intrinsic charges and spin populations come from the DFT code's own form of intrinsic atomic orbitals, and bond orders are Wiberg–Mayer indices in similar orbitals.", "spin_orbit_coupling": "Its shift is that of self-consistent two-component PBE0, in a triple-zeta basis with spin–orbit core potentials on heavy atoms. A light degenerate radical has its first-order lowering instead, and a free F, Cl or Br atom has its hydride's shift plus that lowering (an atom's from the DFT code's built-in PBE atom)."}, "check_against_measurements": "On 25 measured binding enthalpies of neutral ligands (mostly CO on transition metals, and amines and ethers on group 13), ωB97M-V is off by a mean of 13 kJ/mol (12%), and misses the marks that were set beforehand. Its changes between like molecules are 52% off, and 23 of the 27 clear ones have the right sign. The other methods' mean errors are PBE0-D3(BJ) 14% (a miss), r²SCAN-D4 17% (a miss), ωB97M(2) 27% (a miss), CCSD(T) 9.9% on 18. CCSD(T)'s leaves out 2 cases with a free Cu atom or opposed spins, withheld by a rule made after this check showed that such values can be far off.", "check_of_the_search": "Of 139 random reactions that were searched again, with 2.5 times the effort and other random starts, 0 of 263 species and 2 of 32 saddles came out over 4 kJ/mol lower. The largest fall in a barrier was 41 kJ/mol (13%). The reaction enthalpies moved by a mean of 0.1 kJ/mol (0.04%). That leaves out 1 whose repeat hadn't ended.", "products_less_reactants": {"enthalpy_at_298_K_kJ_per_mol": {"ωB97M-V": 134.0, "PBE0-D3(BJ)": 143.7, "r²SCAN-D4": 138.4, "ωB97M(2)": 137.2, "CCSD(T)": 135.1}, "agreement": "The 5 values agree on its sign. They span 10 kJ/mol, or 7% of ωB97M-V's.", "its_parts_kJ_per_mol": {"ωB97M-V electronic energy": 142.0, "spin–orbit shift": -0.5, "PBE0-D3(BJ) zero-point energy": -4.9, "heating to 298 K": -2.6}, "PBE0-D3(BJ)_entropy_at_298_K_J_per_mol_K": 153, "ωB97M-V_Gibbs_energy_at_1_bar_kJ_per_mol": {"298 K": 88, "500 K": 54, "700 K": 20}, "D3(BJ)_dispersion's_part_of_PBE0's_value_kJ_per_mol": 23.3}, "the_broken_bond_in_PBE0-D3(BJ)": {"ligand": "PMe3", "distances_Å": {"In–P": 2.586}, "bond_order": 0.61, "relaxed_force_constant_N_per_m": 99, "ligand's_intrinsic_charge_e": 0.48, "ligand's_Bader_charge_e": 0.32, "electronic_energy_to_part_the_unrelaxed_fragments_kJ_per_mol": 194, "their_relaxation_afterwards_kJ_per_mol": {"the rest": -22, "the ligand": -21}}, "ceilings_on_the_rate": {"method": "A rough ceiling, as no path was searched: the equilibrium constant, times the rate at which the two products would rejoin if every collision of hard spheres 5 Å across did so, and at most kT/h. A barrier to rejoining, a change of spin or the need to line up makes the real rate lower, perhaps by powers of ten. It's the forward rate alone, in the high-pressure limit, so a small molecule at a reactor's pressure can be far slower, and a surface far faster. The rates aren't checked against measurements, and an error of 10 kJ/mol changes one 8-fold at 300 °C. The methods share their entropies, whose error can be tenfold too, and isn't in the spread.", "200 °C": {"log10_of_the_rate_per_s": {"ωB97M-V": 3.2, "PBE0-D3(BJ)": 2.1, "r²SCAN-D4": 2.7, "ωB97M(2)": 2.8, "CCSD(T)": 3.1}, "spread_across_methods_in_powers_of_ten": 1.1, "in_ωB97M-V": {"set_by": "the products' parting", "ΔH_kJ_per_mol": 131, "log10_of_the_prefactor_of_exp(−ΔH/RT)_per_s": 17.7}}, "300 °C": {"log10_of_the_rate_per_s": {"ωB97M-V": 5.8, "PBE0-D3(BJ)": 4.9, "r²SCAN-D4": 5.4, "ωB97M(2)": 5.5, "CCSD(T)": 5.7}, "spread_across_methods_in_powers_of_ten": 0.9, "in_ωB97M-V": {"set_by": "the products' parting", "ΔH_kJ_per_mol": 130, "log10_of_the_prefactor_of_exp(−ΔH/RT)_per_s": 17.7}}, "400 °C": {"log10_of_the_rate_per_s": {"ωB97M-V": 7.7, "PBE0-D3(BJ)": 6.9, "r²SCAN-D4": 7.3, "ωB97M(2)": 7.4, "CCSD(T)": 7.6}, "spread_across_methods_in_powers_of_ten": 0.8, "in_ωB97M-V": {"set_by": "the products' parting", "ΔH_kJ_per_mol": 128, "log10_of_the_prefactor_of_exp(−ΔH/RT)_per_s": 17.6}}}, "species": [{"species": "InBr3(PMe3)", "name": "tribromo(trimethylphosphine)indium", "formula": "C3H9Br3InP", "spin": "singlet", "starts_relaxed": {"by the learned potential": 32, "by DFT, until clearly higher": 2}, "in_PBE0-D3(BJ)": {"bonds_to_the_centre": [{"ligand": "Br", "count": 3, "distances_Å": {"In–Br": 2.491}, "bond_order": 0.85, "relaxed_force_constant_N_per_m": 145, "ligand's_intrinsic_charge_e": -0.37}, {"ligand": "PMe3", "count": 1, "distances_Å": {"In–P": 2.586}, "bond_order": 0.61, "relaxed_force_constant_N_per_m": 99, "ligand's_intrinsic_charge_e": 0.48}], "angles_degrees": {"Br–In–Br": [117], "Br–In–P": [101]}, "centre's_charge_e": {"intrinsic": 0.62, "Bader": 1.38}, "dipole_moment_D": 8.29, "highest_filled_level_eV": -7.68, "orbital_gap_eV": 6.12, "zero_point_energy_kJ_per_mol": 306.2, "entropy_at_298_K_J_per_mol_K": 527, "strongest_harmonic_infrared_bands_[cm⁻¹,km/mol]": [[256, 82], [972, 50], [981, 112], [1317, 31], [1455, 24]], "atoms_Å": "In 0.000 0.000 0.000; Br 2.301 0.769 -0.563; Br -1.343 -0.953 -1.869; Br -0.308 -1.046 2.239; C -2.949 2.051 0.751; P -1.201 2.264 0.344; C -0.472 3.233 1.685; C -1.136 3.299 -1.138; H -3.444 3.014 0.887; H -3.434 1.499 -0.056; H -3.030 1.464 1.666; H 0.578 3.417 1.457; H -0.992 4.183 1.816; H -0.527 2.653 2.608; H -1.605 2.762 -1.963; H -1.648 4.250 -0.979; H -0.092 3.482 -1.395"}}, {"species": "InBr3", "name": "indium tribromide", "formula": "Br3In", "spin": "singlet", "starts_relaxed": {"by the learned potential": 16, "by DFT, until clearly higher": 3}, "in_PBE0-D3(BJ)": {"bonds_to_the_centre": [{"ligand": "Br", "count": 3, "distances_Å": {"In–Br": 2.436}, "bond_order": 0.98, "relaxed_force_constant_N_per_m": 194, "ligand's_intrinsic_charge_e": -0.27}], "angles_degrees": {"Br–In–Br": [120]}, "centre's_charge_e": {"intrinsic": 0.81, "Bader": 1.43}, "dipole_moment_D": 0.01, "highest_filled_level_eV": -8.71, "orbital_gap_eV": 5.73, "zero_point_energy_kJ_per_mol": 5.9, "entropy_at_298_K_J_per_mol_K": 365, "strongest_harmonic_infrared_bands_[cm⁻¹,km/mol]": [[285, 93]], "atoms_Å": "In 0.000 0.000 0.000; Br 0.646 -1.495 -1.812; Br -0.033 2.409 -0.359; Br -0.618 -0.919 2.170"}}, {"species": "PMe3", "name": "trimethylphosphine", "formula": "C3H9P", "smiles": "CP(C)C", "spin": "singlet"}], "run_times": ["search over shapes, conformers and spins, with the learned potential OrbMol-v2, 3 runs (4 to 17 atoms): 16 to 85 s each on 4 vCPUs (AMD EPYC).", "PBE0-D3(BJ) relaxations and vibrations, in the DFT code (17 atoms): 995 s on 8 vCPUs (AMD EPYC).", "single points in four functionals, with PBE0's charges and bond orders, in the DFT code (17 atoms): 195 s on 8 vCPUs (AMD EPYC).", "PBE0-D3(BJ) relaxations and vibrations, in the DFT code, 2 runs (4 to 13 atoms): 23 to 284 s each on 4 vCPUs (AMD EPYC).", "single points in four functionals, with PBE0's charges and bond orders, in the DFT code, 2 runs (4 to 13 atoms): 56 to 57 s each on 4 vCPUs (AMD EPYC).", "PBE0 single points without and with spin–orbit coupling, in the DFT code (17 atoms): 31 s on 8 vCPUs (AMD EPYC).", "CCSD(T) in a triple-zeta basis, and MP2 in a quadruple-zeta one, in the DFT code (17 atoms): 31 s on one H200.", "PBE0 single points without and with spin–orbit coupling, in the DFT code, 2 runs (4 to 13 atoms): 5 to 7 s each on 4 vCPUs (AMD EPYC).", "CCSD(T) in a triple-zeta basis, and MP2 in a quadruple-zeta one, in the DFT code, 2 runs (4 to 13 atoms): 18 to 29 s each on 16 vCPUs (AMD EPYC).", "PBE0-D3(BJ) single points of the two unrelaxed fragments, in the DFT code (4 atoms): 15 s on 8 vCPUs (AMD EPYC)."]}